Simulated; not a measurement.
{"formula": "Eu2Sc2Sn2O", "space_group": "I4/mmm", "property": "plasma frequency and Fermi velocity", "method": {"name": "r²SCAN", "program": "The DFT code and BoltzTraP2 26.3.1", "known_error": "In our tests on 28 metals, its plasma frequencies missed the measured ones by 13% in the median and were mostly too high, most of all in the magnets Fe and FeSn, at 1.7 and 2.6 times the measured."}, "notes": ["BoltzTraP2 interpolated the bands from 1885 irreducible k-points. The sums over the Fermi surface are at 300 K, without spin–orbit coupling. The plasma frequency is Drude's, unscreened. All electrons are taken to have one mean free path λ, which isn't calculated. Correlations that make electrons heavier are left out.", "r²SCAN puts europium's filled 4f states too high, so the real crystal may be a semiconductor, with no Fermi surface.", "These are the figures of the magnetic order that is given, and can change much with that order.", "The remaining notes are on the crystal's structure and ground state.", "r²SCAN can make the volume of a compound of divalent Eu 5% too small. It also binds trivalent Eu too weakly, by about 0.6 eV for each Eu atom beyond its usual error, in our test against measurement.", "r²SCAN can choose the wrong magnetic order in a metal."], "caution": "Some of these results are doubtful; see the notes after them.", "values": {"plasma_frequency_eV": 1.05, "rms_fermi_velocity_1e5_m_per_s": 2.74, "resistivity_times_mean_free_path_1e-16_ohm_m2": 135, "lowest_plasma_frequency_eV": 0.83, "highest_plasma_frequency_eV": 1.14, "resistivity_times_mean_free_path_along_best_axis_1e-16_ohm_m2": 118, "resistivity_times_mean_free_path_along_worst_axis_1e-16_ohm_m2": 190, "spin_polarisation_of_current_percent": -18}, "structure": {"cell": {"a": 4.512, "c": 16.614}, "sites": [["Eu", "4e", 0, 0, 0.1667], ["Sc", "4c", 0, 0.5, 0], ["Sn", "4e", 0, 0, 0.3747], ["O", "2a", 0, 0, 0]], "relaxed_in": "r²SCAN", "starting_structure": "a guess, made by putting other elements into another crystal's structure, and relaxing or resizing it with learned potentials"}, "ground_state": {"method": "r²SCAN", "program": "dft", "energy_above_hull_meV_per_atom": 0, "magnetic_order": "ferromagnetic", "kind_of_order_is_decided_in_this_method": false}, "notes_on_the_results": {"notes": ["The plasma frequency is 1.14 eV in the ab plane and 0.83 along c, with a root mean square of 1.05.", "The resistivity times λ is 118 × 10⁻¹⁶ Ω m² in the ab plane and 190 along c, with a harmonic mean of 135.", "The mean plasma frequency is 0.67 eV for the majority spin and 0.81 eV for the minority spin, which add in squares. In these sums the two spins have 0.08 and 0.06 states per eV and atom, with root-mean-square velocities of 2.34 and 3.17 × 10⁵ m/s. With one relaxation time, the current's spin polarisation is 18%, in favour of the minority spin.", "In this method it has few carriers, whose number rests on a slight overlap of the bands, so these figures are only rough.", "The remaining notes are on the crystal's structure and ground state.", "The magnetic order is undecided, since the lowest states are too close to rank with confidence.", "r²SCAN puts europium's filled 4f states too high, which often closes a gap, and then makes its magnetic order unreliable. In that functional the crystal's electrons nearly fill whole bands, so the real one may well be a semiconductor.", "Spin–orbit coupling takes the ground state's density of states at the Fermi level from 0.16 to 0.37 per eV per atom."]}, "run_times": {"this_property": ["r²SCAN single point with band energies, 12 runs (7 atoms, 512 k-points, spin-polarised): from 14 s (bands at 278 k-points) to 61 s (bands at 320 k-points) on 16 vCPUs, summing to 6.3 min.", "BoltzTraP2, band interpolation and Boltzmann transport, 5 runs (7 atoms, 23 bands): from 7 s (48 irreducible k-points) to 35 s (1,885 irreducible k-points) on 4 vCPUs (Intel Xeon), summing to 76 s.", "Together these used 1.8 vCPU-hours."]}}